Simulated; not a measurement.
{"material": "Ga0.75Sc0.25N with B on 4.17% of the cation sites, stress-free", "wanted": "its permittivity, stiffness and piezoelectric constants", "series": ["Wurtzites with 2 B on cation sites, in a cell of 48 formula units, stress-free: the host changes", "Ga0.75Sc0.25N with n B on cation sites, in a cell of 48 formula units, stress-free: the number n changes", "Ga0.75Sc0.25N with 2 X on cation sites, in a cell of 48 formula units, stress-free: the element X changes"], "method": "Plane-wave PAW DFT in our DFT code, at 0 K, in a neutral periodic cell of 48 formula units, Ga34Sc12B2N48, with a smooth cutoff centred at 570 eV (510 in HSE06). Structures were searched with the learned potential PET-MAD, and relaxed on the forces of r²SCAN+rVV10. The cations are in one fixed quasi-random arrangement. The cell's a and c are relaxed, and it keeps its hexagonal shape. Values in r²SCAN, PBEsol, LDA and HSE06 are each relaxed again in that functional, on its own lattice. Gaps are between the last filled and the first empty level on four k-points that include Γ, after a search for lower electronic states. Optical permittivities and Born charges are by perturbation theory, on k-points that our DFT code refines. The ions' harmonic response, the stiffness and the Berry phases are by finite differences on a shifted 2×2×2 k-mesh, and in HSE06 on those four points.", "definitions": "Permittivities are relative and at fixed strain, stiffnesses are at fixed field, and piezoelectric constants are the proper ones. All are those of one domain, with no part from moving walls, hopping defects or a change of phase. Axis 3 is c, from a cation to the anion that it bonds along c, and the tensors are averaged about it. d33f = e33/C33 and e31f = e31 − e33·C13/C33 are a clamped film's, kt² = e33²/(e33² + ε₀·ε33·C33), and the sound speed is the longitudinal one at open circuit. The effective polar frequency is that at which one vibration with all the Born charges' strength would give the ions' part of the permittivity. The shifts are means along axis 3, for a field or a strain along it, and linearity is tested only there. Coordinations are Hoppe's effective ones.", "known_errors": ["Mean errors of r²SCAN+rVV10 against measurements at room temperature, with marks that were set beforehand: undoped wurtzites' stiffness, 5% on 15 values (mark 10%); undoped wurtzites' piezoelectric constants, 17% on 6 values (mark 20%); undoped wurtzites' static permittivity, 8% on 5 values (mark 15%); d33 in wurtzite alloys other than AlScN, 57% on 4 values (mark 30%), which misses; their gain in d33, 37% on 6 changes with doping (mark 50%); wurtzites' optical permittivity, 12% on 11 values (mark 10%) and 37% on 5 changes with doping (mark 50%), which misses.", "For GaN alone, the sizes were off by these amounts: static permittivity +0 to +1% (2 values); stiffness −2 to +5% (5 values); optical permittivity +1% (1 value).", "Most alloys' measured values are films' or resonators', and laboratories differ by up to about half, so that error may not all be the method's. Strained films, GaN's piezoelectric constants and hosts other than AlN, GaN and ZnO weren't checked against measurements.", "Against denser k-meshes, in three alloys, the semilocal permittivities, stiffnesses and e33 moved by 0.2% at most, and the shears' e by under 2%.", "In 8 polar cells VASP, along our DFT code's patterns of shifts, differed on average by 12.6% in the ions' part of ε33, 1.2% in e33 and 0.3% in C33.", "In 12 nitride alloys, the standard deviation between two or three quasi-random arrangements was 0 to 8% in e33, 1 to 12% in d33f and 0 to 5% in ε33."], "phases": {"wurtzite": {"static_permittivity_33": {"r²SCAN+rVV10": 13.09, "r²SCAN": 13.19, "PBEsol": 13.7, "LDA": 13.27, "HSE06": 12.63}, "static_permittivity_11": {"r²SCAN+rVV10": 10.63, "r²SCAN": 10.7, "PBEsol": 11.18, "LDA": 10.84, "HSE06": 10.25}, "optical_permittivity_33": {"r²SCAN+rVV10": 5.9, "r²SCAN": 5.89, "PBEsol": 6.43, "LDA": 6.3, "HSE06": 5.51}, "optical_permittivity_11": {"r²SCAN+rVV10": 5.72, "r²SCAN": 5.71, "PBEsol": 6.2, "LDA": 6.1, "HSE06": 5.35}, "e33_C_per_m2": {"r²SCAN+rVV10": 1.46, "r²SCAN": 1.36, "PBEsol": 1.46, "LDA": 1.57, "HSE06": 1.42}, "e31_C_per_m2": {"r²SCAN+rVV10": -0.51, "r²SCAN": -0.46, "PBEsol": -0.5, "LDA": -0.55, "HSE06": -0.48}, "e15_C_per_m2": {"r²SCAN+rVV10": -0.24, "r²SCAN": -0.21, "PBEsol": -0.24, "LDA": -0.27, "HSE06": -0.22}, "d33_pm_per_V": {"r²SCAN+rVV10": 8.6, "r²SCAN": 7.8, "PBEsol": 9.1, "LDA": 9.4, "HSE06": 8.0}, "d31_pm_per_V": {"r²SCAN+rVV10": -3.5, "r²SCAN": -3.1, "PBEsol": -3.7, "LDA": -3.8, "HSE06": -3.2}, "d15_pm_per_V": {"r²SCAN+rVV10": -2.8, "r²SCAN": -2.5, "PBEsol": -3.0, "LDA": -3.2, "HSE06": -2.5}, "d33f_pm_per_V": {"r²SCAN+rVV10": 5.44, "r²SCAN": 5.04, "PBEsol": 5.7, "LDA": 5.82, "HSE06": 5.18}, "e31f_C_per_m2": {"r²SCAN+rVV10": -1.18, "r²SCAN": -1.07, "PBEsol": -1.18, "LDA": -1.29, "HSE06": -1.1}, "thickness_coupling_kt2_percent": {"r²SCAN+rVV10": 6.4, "r²SCAN": 5.5, "PBEsol": 6.4, "LDA": 7.2, "HSE06": 6.2}, "C33_GPa": {"r²SCAN+rVV10": 269, "r²SCAN": 269, "PBEsol": 257, "LDA": 271, "HSE06": 273}, "C11_GPa": {"r²SCAN+rVV10": 307, "r²SCAN": 304, "PBEsol": 292, "LDA": 309, "HSE06": 312}, "C12_GPa": {"r²SCAN+rVV10": 146, "r²SCAN": 141, "PBEsol": 139, "LDA": 150, "HSE06": 142}, "C13_GPa": {"r²SCAN+rVV10": 123, "r²SCAN": 120, "PBEsol": 118, "LDA": 128, "HSE06": 121}, "C44_GPa": {"r²SCAN+rVV10": 84, "r²SCAN": 84, "PBEsol": 79, "LDA": 82, "HSE06": 87}, "sound_speed_along_c_km_per_s": {"r²SCAN+rVV10": 7.35, "r²SCAN": 7.34, "PBEsol": 7.19, "LDA": 7.31, "HSE06": 7.41}, "gap_eV": {"r²SCAN+rVV10": 2.88, "r²SCAN": 2.88, "PBEsol": 2.44, "LDA": 2.65, "HSE06": 3.69}, "lattice_constants_A": {"r²SCAN+rVV10": [3.243, 5.144], "r²SCAN": [3.249, 5.159], "PBEsol": [3.244, 5.147], "LDA": [3.215, 5.099], "HSE06": [3.248, 5.152]}, "what_explains_them_in_r²SCAN+rVV10": {"c_over_a": 1.586, "mean_u": 0.3845, "least_and_most_buckling_of_a_column_A": [0.45, 0.77], "volume_per_cation_site_A3": 23.43, "density_g_per_cm3": 5.322, "by_element": {"Ga": {"coordination": 4.0, "bond_A": 1.953, "bader_charge_e": 1.64, "born_charge_11_33_e": [2.68, 2.79], "shift_against_N_pm_per_MV_per_cm": 0.27, "shift_against_N_pm_per_percent_of_strain": 0.83}, "Sc": {"coordination": 4.0, "bond_A": 2.071, "bader_charge_e": 1.89, "born_charge_11_33_e": [3.04, 3.31], "shift_against_N_pm_per_MV_per_cm": 0.42, "shift_against_N_pm_per_percent_of_strain": 2.31}, "B": {"coordination": 3.9, "bond_A": 1.659, "bader_charge_e": 2.18, "born_charge_11_33_e": [2.55, 2.58], "shift_against_N_pm_per_MV_per_cm": 0.38, "shift_against_N_pm_per_percent_of_strain": -0.61}, "N": {"coordination": 3.7, "bond_A": 1.946, "bader_charge_e": -1.73, "born_charge_11_33_e": [-2.76, -2.91]}}, "largest_shear_stress_that_the_held_shape_leaves_GPa": 1.1, "effective_polar_frequency_11_33_per_cm": [547, 476], "ions'_part_of_the_permittivity_33": {"linear": 7.19, "between fields of ±1 MV/cm": 7.19}, "with_the_ions_clamped": {"e33_C_per_m2": -0.89, "C33_GPa": 389}, "ions'_part_of_e33_C_per_m2": {"linear": 2.35, "between strains of ±0.5%": 2.35}}}}, "changes": {"from": "GaN with Sc on 25% of the cation sites, stress-free", "the wurtzite phase's static permittivity along c": {"r²SCAN+rVV10": 0.59, "r²SCAN": 0.62, "PBEsol": 0.49, "LDA": 0.45, "HSE06": 0.5, "methods_agree_on_the_sign": "yes"}, "the wurtzite phase's e33, in C/m²": {"r²SCAN+rVV10": -0.06, "r²SCAN": -0.07, "PBEsol": -0.02, "LDA": -0.01, "HSE06": -0.03, "methods_agree_on_the_sign": "too close to tell"}, "the wurtzite phase's d33 with its plane clamped, in pm/V": {"r²SCAN+rVV10": -0.2, "r²SCAN": -0.26, "PBEsol": -0.08, "LDA": -0.05, "HSE06": -0.15, "methods_agree_on_the_sign": "too close to tell"}, "the wurtzite phase's thickness coupling kt², in %": {"r²SCAN+rVV10": -0.8, "r²SCAN": -0.9, "PBEsol": -0.4, "LDA": -0.3, "HSE06": -0.5, "methods_agree_on_the_sign": "yes"}, "the wurtzite phase's C33, in GPa": {"r²SCAN+rVV10": 0, "r²SCAN": -1, "PBEsol": 1, "LDA": 2, "HSE06": 0, "methods_agree_on_the_sign": "too close to tell"}}, "r²SCAN+rVV10_structure_of_the_wurtzite_phase": {"cell_A": [[9.729, 0.0, 0.0], [0.0, 11.235, 0.0], [0.0, 0.0, 10.289]], "fractional_positions": {"Ga": "0.9989 0.0038 0.9991; 0.1621 0.2525 0.0025; 0.9978 0.1657 0.2513; 0.1590 0.4223 0.2492; 0.9937 0.0021 0.5033; 0.1558 0.2535 0.5012; 0.9928 0.1755 0.7518; 0.1525 0.4169 0.7529; 0.9968 0.5026 0.9980; 0.1536 0.9122 0.2564; 0.9910 0.5003 0.5004; 0.1539 0.7485 0.4956; 0.9882 0.6596 0.7453; 0.1574 0.9155 0.7471; 0.3284 0.1717 0.2591; 0.5059 0.4101 0.2575; 0.5070 0.2474 0.5014; 0.3329 0.4976 0.0058; 0.5028 0.7477 0.9992; 0.5076 0.9183 0.2560; 0.5093 0.7477 0.5044; 0.5053 0.9124 0.7477; 0.8365 0.2546 0.9937; 0.6727 0.1625 0.2551; 0.6741 0.9985 0.5047; 0.8341 0.2549 0.5080; 0.6768 0.1732 0.7499; 0.6706 0.4990 0.9907; 0.8409 0.7464 0.0062; 0.8417 0.9128 0.2528; 0.6799 0.4982 0.5102; 0.8363 0.7483 0.4941; 0.6814 0.6643 0.7537; 0.8385 0.9141 0.7498", "Sc": "0.1505 0.7477 0.0042; 0.3294 0.9982 0.0067; 0.5009 0.2547 0.0019; 0.3326 0.9941 0.4851; 0.3276 0.1624 0.7408; 0.5080 0.4197 0.7393; 0.3286 0.6702 0.2457; 0.3278 0.4973 0.4905; 0.3285 0.6693 0.7473; 0.6732 0.9970 0.9942; 0.8414 0.4187 0.2440; 0.6746 0.6656 0.2443", "B": "0.0029 0.6724 0.2514; 0.8380 0.4218 0.7505", "N": "0.9999 0.0025 0.1892; 0.1613 0.2532 0.1932; 0.9944 0.1662 0.4417; 0.1478 0.4141 0.4369; 0.9955 0.0082 0.6919; 0.1528 0.2559 0.6887; 0.9993 0.1689 0.9405; 0.1635 0.4184 0.9448; 0.0077 0.5313 0.1909; 0.1363 0.7436 0.2076; 0.9961 0.6627 0.4176; 0.1485 0.9127 0.4428; 0.9768 0.4894 0.6955; 0.1467 0.7500 0.6867; 0.9877 0.6587 0.9297; 0.1569 0.9193 0.9364; 0.3294 0.9985 0.2159; 0.5016 0.2434 0.2053; 0.3298 0.1788 0.4504; 0.5154 0.4142 0.4512; 0.3323 0.9830 0.6889; 0.5091 0.2435 0.6906; 0.3247 0.1708 0.9425; 0.4990 0.4275 0.9384; 0.3364 0.4884 0.2010; 0.5032 0.7599 0.1873; 0.3331 0.6782 0.4491; 0.5172 0.9104 0.4439; 0.3182 0.4954 0.6898; 0.5163 0.7450 0.6933; 0.3334 0.6641 0.9556; 0.4988 0.9085 0.9357; 0.6734 0.9968 0.1968; 0.8346 0.2432 0.1842; 0.6732 0.1643 0.4460; 0.8329 0.4144 0.4408; 0.6733 0.0024 0.6963; 0.8346 0.2764 0.6991; 0.6756 0.1721 0.9366; 0.8368 0.4178 0.9182; 0.6613 0.4918 0.1809; 0.8661 0.7423 0.1982; 0.6702 0.6604 0.4457; 0.8349 0.9150 0.4416; 0.7051 0.4936 0.7023; 0.8351 0.7520 0.6838; 0.6727 0.6681 0.9466; 0.8465 0.9074 0.9390"}}, "run_times": ["one phase's search with PET-MAD, and its r²SCAN+rVV10 relaxations in our DFT code, 2 runs (96 atoms): 117 to 308 s each on 8 vCPUs (AMD EPYC).", "r²SCAN+rVV10 relaxations and responses to fields and strains, for 1 phase, in our DFT code (96 atoms): 173 s on one H200.", "the phases relaxed again in r²SCAN, in our DFT code, with steps from PET-MAD (96 atoms): 66 s on 8 vCPUs (AMD EPYC).", "r²SCAN relaxations and responses to fields and strains, for 1 phase, in our DFT code (96 atoms): 105 s on one H200.", "the phases relaxed again in PBEsol, in our DFT code, with steps from PET-MAD (96 atoms): 44 s on 8 vCPUs (AMD EPYC).", "PBEsol relaxations and responses to fields and strains, for 1 phase, in our DFT code (96 atoms): 71 s on one H200.", "the phases relaxed again in LDA, in our DFT code, with steps from PET-MAD (96 atoms): 45 s on 8 vCPUs (AMD EPYC).", "LDA relaxations and responses to fields and strains, for 1 phase, in our DFT code (96 atoms): 63 s on one H200.", "HSE06 relaxations and responses to fields and strains, for 1 phase, in our DFT code (96 atoms): 213 s on one H200."]}